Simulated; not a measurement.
{"material": "amorphous SiO₂/largely crystalline HfO₂ with an oxide layer of 50% Ga and 50% Sn, at 3.6×10¹⁴ cations/cm²", "family": "thinner and thicker dipole layers between amorphous silica and largely crystalline hafnia", "design": {"dopant": "Sn", "codopant": "Ga", "share": 50, "cations": 4}, "added_cations_1e14_per_cm2": {"Ga": 1.81, "Sn": 1.81}, "method": "Learned potentials made this structure. NEP89 quenched the two films, and PET-MAD relaxed them, and then, with every mass set to 25 u, melted the middle of the stack at 5000 K, held it at 3200 K for 4.5 ps, cooled it to 1400 K in 9 ps and then to 100 K, and relaxed it. r²SCAN at 500 eV (PAW, Γ point, dipole correction) then relaxed it for up to 12 steps, towards 0.12 eV/Å. Atoms tagged 0 stayed where the potentials put them, and those tagged 2 moved as one body. The undoped stacks' and crystalline oxides' values were calculated beforehand in the DFT code, with the same PAW files. A threshold shift is the vacuum step of a blank, which is the same stack with a layer of HfO₂, less this stack's. The blank's layer has as many cations as this one. What HSE06 adds to the blank is taken from a blank with eight. No cell was tested for whether bonds still join the silica to the hafnia.", "check_against_measurements": "At this dose the method failed its check. With La, Al and Y, mean shifts from the blank were 0.165 V off, where predicting no shift gives 0.166, though the three came out in the measured order. From the stack with no layer, which wasn't the check's zero, they were 0.05 V off. The measured values were interpolated or scaled from other doses, and the other elements and quantities are unchecked at this one. No measured shift was compared for Ga. No measured shift was compared for Sn.", "limits": "There is no silicon channel, gate metal or fixed charge, and the layer was put at the interface by hand. The potentials have no explicit long-range electrostatics. PET-MAD's energies favour large dipoles more than r²SCAN's do, so it probably exaggerates differences between layers. The slab's free faces can set its gap. The melt's height is fixed by an assumed volume for each oxide, which the added thickness mostly repeats.", "note": "This is one small glass. Its step scatters from glass to glass by 0.6 to 1.2 V, depending on the layer, so only the mean of many is a prediction. A state's shares are as the DFT code divides it among the atoms, and another division would give other shares.", "zero_of_the_shifts": "The blank only adds HfO₂ to HfO₂, which should shift nothing, yet its vacuum step lies 0.21 ± 0.05 V from that of the stack with no layer, for an unknown cause. So the zero of these shifts is unsure by about that much, and those from the blank were mostly more negative than the measured ones.", "threshold_shift_of_all_cells_V": {"mean": 0.028, "standard_error": 0.079, "cells": 119, "mean_from_the_stack_with_no_layer": 0.277}, "r2SCAN": {"vacuum_step_hafnia_less_silica_eV": -2.123, "slab_gap_eV": 3.526, "highest_filled_state_shares": {"O": 0.96, "Si": 0.02, "Hf": 0.01, "Sn": 0.01, "Ga": 0.0}, "lowest_empty_state_shares": {"O": 0.53, "Si": 0.02, "Hf": 0.07, "Sn": 0.19, "Ga": 0.18}, "threshold_shift_V": 1.123, "largest_force_left_eV_per_angstrom": 0.107, "dopants": {"Ga": {"effective_coordination_number": 3.35, "oxygen_bond_angstrom": 1.819, "share_of_its_oxygens_on_Si": 0.57, "share_of_its_oxygens_on_Hf": 0.43}, "Sn": {"effective_coordination_number": 5.11, "oxygen_bond_angstrom": 2.042, "share_of_its_oxygens_on_Si": 0.4, "share_of_its_oxygens_on_Hf": 0.6}}, "Si_O_Si_bridges": 43, "oxygens_on_one_Si": 10, "O_O_bonds": 0}, "structure_from_the_learned_potentials": {"cell_angstrom": [10.5, 10.5, 28.0], "elements": "O O Si O O O O Si Si O O Si O O O Si O O Si Si Si O O Si O O O Si O O Si Si O O O O O Si Si O O O Si Si O O Si O O Si O O O O O O O O O Si O Si Si O O O O Si Si O O Si O Hf O Hf O Hf Hf O O Hf Hf O O O O Hf O O O O O O O Hf O Hf O Hf O Hf O O Hf O O Hf O O O Hf O Hf O O O O O Hf O O O Hf O O O O Hf Hf O Hf Hf Hf O O O Hf O O O O O Hf O Sn O O Ga O O O Sn Ga O", "tags": "01110100010100111001001000001100110001001010111011101010000110101111011111221112112122221122211211111212211122222222111112111212122112122221122211111111111", "positions_angstrom": [[2.293, 9.936, 7.345], [6.923, 0.248, 10.749], [5.525, 7.966, 13.576], [2.358, 5.983, 10.65], [10.026, 10.475, 7.55], [4.013, 7.718, 14.048], [7.614, 9.796, 6.241], [3.198, 8.731, 6.751], [0.568, 2.601, 8.818], [3.375, 4.816, 13.841], [9.346, 1.275, 5.453], [4.452, 9.08, 11.002], [1.461, 1.271, 8.826], [9.196, 4.045, 5.585], [5.585, 4.098, 12.665], [6.411, 6.972, 9.802], [7.972, 9.143, 12.629], [6.15, 9.936, 8.397], [1.002, 10.329, 8.245], [6.7, 5.249, 12.369], [3.392, 6.002, 7.627], [3.493, 7.612, 7.904], [8.054, 4.5, 12.798], [0.441, 7.893, 5.95], [5.853, 1.203, 6.435], [0.282, 7.858, 7.592], [1.754, 5.787, 7.694], [6.083, 5.442, 6.892], [7.565, 8.137, 10.139], [4.498, 0.024, 10.22], [0.398, 6.431, 8.402], [9.341, 2.633, 6.374], [6.682, 5.728, 10.816], [3.464, 3.768, 11.201], [2.081, 8.043, 5.679], [0.166, 2.857, 7.276], [4.703, 9.292, 6.269], [2.822, 4.554, 9.944], [6.062, 10.117, 6.781], [10.09, 9.16, 5.369], [10.203, 4.031, 14.554], [6.029, 2.026, 8.896], [10.389, 5.533, 13.853], [9.2, 10.286, 6.145], [1.078, 9.337, 9.537], [1.491, 3.8, 9.407], [1.374, 9.378, 11.126], [9.614, 5.577, 7.807], [0.937, 0.347, 11.702], [4.001, 3.773, 12.74], [10.028, 2.228, 10.076], [6.267, 6.156, 8.336], [6.258, 6.576, 13.205], [4.55, 5.86, 6.426], [2.922, 9.022, 11.42], [10.116, 6.56, 5.439], [7.469, 5.895, 6.119], [5.995, 3.833, 6.896], [8.076, 2.392, 7.354], [5.891, 0.533, 9.564], [5.348, 9.052, 12.37], [9.087, 5.544, 6.23], [10.002, 1.083, 11.285], [3.85, 4.76, 8.597], [0.756, 8.009, 11.82], [0.3, 5.41, 12.288], [5.017, 7.782, 10.159], [0.91, 6.496, 11.254], [6.465, 2.39, 7.378], [9.314, 1.686, 12.646], [0.01, 6.491, 9.923], [7.916, 9.481, 11.063], [2.647, 7.185, 18.776], [8.161, 0.385, 18.364], [4.71, 0.534, 20.621], [8.202, 1.796, 22.2], [1.212, 7.784, 16.677], [1.171, 5.785, 18.363], [3.243, 3.433, 17.245], [6.448, 2.947, 22.629], [6.456, 9.706, 18.944], [6.252, 8.444, 17.0], [9.948, 4.382, 21.098], [6.475, 1.747, 18.242], [4.71, 5.784, 20.616], [9.955, 0.505, 22.574], [1.199, 0.539, 20.617], [4.704, 7.043, 22.197], [5.091, 4.347, 17.734], [8.259, 7.597, 16.936], [9.958, 8.197, 22.627], [8.206, 8.512, 20.814], [4.707, 8.511, 20.809], [10.04, 4.582, 18.987], [7.863, 4.49, 17.629], [4.703, 1.796, 22.2], [8.102, 2.955, 15.533], [4.415, 6.2, 18.39], [6.39, 8.596, 14.844], [6.536, 3.163, 16.912], [4.757, 2.519, 15.974], [1.2, 1.796, 22.199], [4.853, 9.906, 16.862], [1.199, 3.263, 20.808], [1.202, 7.047, 22.194], [10.115, 5.695, 16.827], [1.158, 3.076, 17.178], [9.688, 3.725, 16.744], [6.459, 0.506, 22.572], [4.702, 3.258, 20.805], [2.952, 5.754, 22.559], [9.955, 9.634, 21.101], [8.198, 5.789, 20.617], [2.951, 4.377, 21.095], [8.2, 3.262, 20.81], [1.194, 5.787, 20.614], [4.662, 7.094, 16.608], [2.864, 4.543, 19.009], [7.646, 10.171, 16.609], [1.278, 8.812, 18.363], [3.027, 9.734, 19.057], [2.952, 8.194, 22.625], [3.114, 1.834, 18.429], [4.614, 0.394, 18.475], [1.281, 0.04, 17.278], [6.453, 5.754, 22.573], [6.382, 6.904, 18.55], [6.452, 8.196, 22.631], [3.028, 6.37, 15.037], [6.458, 9.629, 21.103], [8.21, 0.538, 20.619], [0.927, 1.404, 18.486], [8.522, 6.274, 18.461], [6.451, 4.381, 21.1], [9.159, 6.499, 14.26], [9.95, 2.948, 22.627], [2.952, 0.505, 22.568], [8.204, 7.044, 22.201], [2.951, 2.946, 22.625], [1.129, 6.393, 14.509], [9.452, 1.95, 17.945], [1.205, 8.514, 20.803], [9.949, 5.755, 22.569], [2.956, 9.63, 21.1], [6.741, 1.046, 14.132], [7.895, 9.951, 14.451], [9.298, 10.23, 10.668], [9.706, 9.424, 14.962], [5.108, 1.631, 14.368], [2.646, 5.318, 16.746], [10.294, 7.287, 18.873], [9.988, 9.994, 18.986], [9.944, 7.61, 15.707], [8.732, 3.074, 13.681], [3.868, 2.234, 13.275]]}, "structure_after_r2SCAN": {"cell_angstrom": [10.5, 10.5, 28.0], "elements": "O O Si O O O O Si Si O O Si O O O Si O O Si Si Si O O Si O O O Si O O Si Si O O O O O Si Si O O O Si Si O O Si O O Si O O O O O O O O O Si O Si Si O O O O Si Si O O Si O Hf O Hf O Hf Hf O O Hf Hf O O O O Hf O O O O O O O Hf O Hf O Hf O Hf O O Hf O O Hf O O O Hf O Hf O O O O O Hf O O O Hf O O O O Hf Hf O Hf Hf Hf O O O Hf O O O O O Hf O Sn O O Ga O O O Sn Ga O", "tags": "01110100010100111001001000001100110001001010111011101010000110101111011111221112112122221122211211111212211122222222111112111212122112122221122211111111111", "positions_angstrom": [[2.293, 9.936, 7.345], [7.036, 0.229, 10.681], [5.706, 7.892, 13.446], [2.415, 5.999, 10.576], [10.026, 10.475, 7.55], [4.178, 7.684, 13.88], [7.614, 9.796, 6.241], [3.198, 8.731, 6.751], [0.568, 2.601, 8.818], [3.525, 4.783, 13.785], [9.346, 1.275, 5.453], [4.538, 9.06, 10.981], [1.461, 1.271, 8.826], [9.196, 4.045, 5.585], [5.686, 3.997, 12.532], [6.458, 6.962, 9.756], [8.168, 9.018, 12.418], [6.15, 9.936, 8.397], [1.002, 10.329, 8.245], [6.799, 5.154, 12.258], [3.392, 6.002, 7.627], [3.493, 7.612, 7.904], [8.157, 4.379, 12.642], [0.441, 7.893, 5.95], [5.853, 1.203, 6.435], [0.282, 7.858, 7.592], [1.754, 5.787, 7.694], [6.083, 5.442, 6.892], [7.625, 8.12, 9.968], [4.569, 0.031, 10.256], [0.398, 6.431, 8.402], [9.341, 2.633, 6.374], [6.781, 5.712, 10.744], [3.483, 3.754, 11.169], [2.081, 8.043, 5.679], [0.166, 2.857, 7.276], [4.703, 9.292, 6.269], [2.836, 4.538, 9.921], [6.062, 10.117, 6.781], [10.09, 9.16, 5.369], [10.346, 3.89, 14.319], [6.029, 2.026, 8.896], [10.469, 5.387, 13.629], [9.2, 10.286, 6.145], [1.178, 9.309, 9.516], [1.493, 3.799, 9.403], [1.473, 9.334, 11.102], [9.614, 5.577, 7.807], [0.994, 0.295, 11.659], [4.093, 3.725, 12.674], [10.047, 2.229, 10.085], [6.267, 6.156, 8.336], [6.372, 6.455, 13.136], [4.55, 5.86, 6.426], [3.017, 9.006, 11.435], [10.116, 6.56, 5.439], [7.469, 5.895, 6.119], [5.995, 3.833, 6.896], [8.076, 2.392, 7.354], [5.938, 0.538, 9.561], [5.525, 9.022, 12.283], [9.087, 5.544, 6.23], [10.07, 0.998, 11.192], [3.85, 4.76, 8.597], [0.854, 7.97, 11.808], [0.363, 5.276, 12.076], [5.066, 7.757, 10.132], [0.972, 6.48, 11.185], [6.465, 2.39, 7.378], [9.347, 1.471, 12.589], [0.011, 6.549, 9.91], [8.027, 9.437, 10.88], [2.915, 7.091, 18.466], [8.474, 0.301, 18.05], [5.018, 0.42, 20.277], [8.51, 1.682, 21.856], [1.563, 7.707, 16.254], [1.455, 5.663, 18.078], [3.492, 3.35, 16.886], [6.756, 2.833, 22.285], [6.751, 9.602, 18.604], [6.528, 8.377, 16.734], [10.257, 4.268, 20.754], [6.775, 1.665, 18.02], [5.018, 5.67, 20.272], [10.264, 0.392, 22.23], [1.507, 0.425, 20.273], [5.012, 6.93, 21.853], [5.34, 4.293, 17.369], [8.551, 7.562, 16.664], [10.266, 8.083, 22.283], [8.514, 8.398, 20.47], [5.015, 8.397, 20.465], [10.334, 4.463, 18.666], [8.131, 4.391, 17.379], [5.011, 1.682, 21.856], [8.306, 2.796, 15.336], [4.695, 6.106, 18.09], [6.659, 8.525, 14.632], [6.784, 3.067, 16.674], [5.02, 2.338, 15.778], [1.508, 1.683, 21.855], [5.158, 9.885, 16.528], [1.507, 3.149, 20.464], [1.51, 6.933, 21.85], [10.368, 5.612, 16.542], [1.422, 2.994, 16.863], [9.941, 3.621, 16.481], [6.767, 0.392, 22.228], [5.01, 3.144, 20.461], [3.26, 5.64, 22.215], [10.263, 9.52, 20.757], [8.506, 5.676, 20.273], [3.259, 4.263, 20.751], [8.508, 3.148, 20.466], [1.502, 5.673, 20.27], [4.89, 7.104, 16.383], [3.167, 4.432, 18.691], [7.945, 10.139, 16.291], [1.603, 8.702, 17.981], [3.332, 9.655, 18.711], [3.261, 8.08, 22.281], [3.384, 1.773, 18.106], [4.901, 0.36, 18.132], [1.601, -0.046, 16.919], [6.761, 5.64, 22.229], [6.684, 6.78, 18.239], [6.761, 8.082, 22.287], [3.095, 6.437, 14.876], [6.766, 9.515, 20.759], [8.518, 0.425, 20.275], [1.238, 1.292, 18.15], [8.801, 6.192, 18.134], [6.759, 4.267, 20.756], [9.254, 6.355, 14.066], [10.258, 2.834, 22.283], [3.261, 0.391, 22.224], [8.512, 6.93, 21.857], [3.26, 2.832, 22.281], [1.22, 6.289, 14.219], [9.75, 1.851, 17.656], [1.513, 8.4, 20.459], [10.257, 5.641, 22.225], [3.264, 9.516, 20.756], [6.921, 0.965, 13.849], [8.153, 9.919, 14.177], [9.397, 10.195, 10.461], [9.971, 9.322, 14.64], [5.287, 1.499, 14.13], [2.895, 5.254, 16.495], [10.618, 7.208, 18.516], [10.31, 9.898, 18.638], [10.192, 7.517, 15.378], [8.808, 2.939, 13.502], [3.951, 2.182, 13.201]]}, "run_times": ["melt and quench of 2 cells with the learned potential PET-MAD, 64 runs (155 atoms): 1,915 to 4,981 s each on 4 vCPUs (AMD EPYC, Intel Xeon).", "r²SCAN relaxation, 128 runs (155 atoms): 108 to 999 s each on 16 vCPUs (AMD EPYC, Intel Xeon).", "HSE06 single point, 4 runs (155 atoms): 549 to 798 s each on 16 vCPUs (AMD EPYC, Intel Xeon)."]}